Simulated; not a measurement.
{"formula": "CsLiNpBr6", "space_group": "P-31c", "property": "Bader charges", "method": {"name": "r²SCAN+U (U = 1 eV on Np), with Bader's analysis of the density", "program": "our DFT code", "known_error": "In our tests on over 100 crystals, our DFT code's and VASP's mean charges of an element differed by 0.01 e in the median, and by about 0.3 e at most, in perchlorates, where our DFT code's match a calculation with all the electrons."}, "notes": ["A Bader charge is not an oxidation state: in a salt it's usually smaller, and in an alloy it also counts how the atoms share the space.", "Our own script averages the atoms' charges, and gives any maximum of the density on a bond between two like atoms of a non-metal or metalloid to those atoms.", "The values leave out spin–orbit coupling.", "The remaining notes are on the crystal's structure and ground state.", "The ground state's moments on neptunium are the spins alone, without the orbital moments that spin–orbit coupling brings. The real moments on neptunium, and their order, may be quite different, or they may vanish.", "With spin–orbit coupling a gap in r²SCAN+U is usually too narrow, so it needn't be nearer the real one than the gap without.", "r²SCAN+U can choose the wrong magnetic order, or give one to a crystal that really has none."], "caution": "The crystal's structure or ground state is in some doubt; see the notes after the results.", "values": {"mean_charges_e": {"Cs": 0.89, "Li": 0.92, "Np": 2.19, "Br": -0.67}, "mean_basin_volumes_Å3": {"Cs": 40.2, "Li": 4.0, "Np": 19.6, "Br": 41.9}}, "structure": {"cell": {"a": 7.124, "c": 16.564}, "sites": [["Cs", "2b", 0, 0, 0], ["Li", "2c", "1/3", "2/3", 0.25], ["Np", "2d", "2/3", "1/3", 0.25], ["Br", "12i", -0.0005, 0.3632, 0.6542]], "relaxed_in": "r²SCAN+U (U = 1 eV on Np)", "starting_structure": "a calculated one from the Alexandria database"}, "ground_state": {"method": "r²SCAN+U", "program": "our DFT code", "energy_above_hull_meV_per_atom": 30, "magnetic_order": "ferromagnetic", "kind_of_order_is_decided_in_this_method": false}, "notes_on_the_results": {"notes": ["The basins leave out 13% of the cell, where the density is under 0.001 electrons per bohr³.", "The remaining notes are on the crystal's structure and ground state.", "The magnetic order is undecided, since the lowest states are too close to rank with confidence. The spins lie 7.1 Å or more apart and hardly couple, so they would be paramagnetic at all but the lowest temperatures."]}, "run_times": {"this_property": ["Our DFT code, r²SCAN+U single point with Bader charges (18 atoms, 75 k-points, spin-polarised): 59 s on 16 vCPUs (Intel Xeon)."]}}